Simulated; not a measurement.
{"formula": "La2WC3", "space_group": "Cmce", "property": "band gap", "method": {"name": "HSE06, without phonons or spin–orbit coupling, but for the values that name the coupling", "program": "dft", "known_error": "In our tests on 27 semiconductors to which it gave under 1 eV, HSE06 missed the measured gap by 0.2 eV on average."}, "notes": ["The change that spin–orbit coupling makes to the gap is from HSE06 made self-consistent with it.", "Coordinates of k are in the reciprocal axes of the conventional cell."], "values": {"band_gap_eV": 0.39, "gap_type": "indirect", "valence_top_at": "Γ", "conduction_bottom_at": "zone-boundary point k = (0, 1, 0)", "least_direct_gap_eV": 0.49, "least_direct_gap_at": "zone-boundary point k = (0, 1, 0)", "band_gap_with_spin_orbit_eV": 0.4, "least_direct_gap_with_spin_orbit_eV": 0.49}, "structure": {"cell": {"a": 5.956, "b": 11.509, "c": 12.801}, "sites": [["La", "8f", 0, 0.0476, 0.1469], ["La", "8f", 0, 0.1384, 0.5784], ["W", "8f", 0, 0.2501, 0.8383], ["C", "8e", 0.25, 0.3003, 0.25], ["C", "8f", 0, 0.0821, 0.369], ["C", "8f", 0, 0.1555, 0.963]], "relaxed_in": "r²SCAN", "starting_structure": "a calculated one from the Alexandria database"}, "ground_state": {"method": "r²SCAN", "program": "dft", "energy_above_hull_meV_per_atom": 0, "band_gap_eV": 0.29, "band_gap_with_spin_orbit_eV": 0.3, "magnetic_order": "none"}, "run_times": {"this_property": ["HSE06 single point with band energies, 2 runs (24 atoms, 75 k-points): 56 s (bands at 4 k-points) and 60 s (bands at 5 k-points) on 32 vCPUs (Intel Xeon).", "HSE06 single point (24 atoms, 12 k-points): 23 s on 16 vCPUs (Intel Xeon).", "HSE06+SOC single point (24 atoms, 12 k-points): 3.5 min on 16 vCPUs (Intel Xeon).", "Together these used 2.1 vCPU-hours."]}}